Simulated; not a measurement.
{"material": "Au(111) on NbN(001) (rock salt structure)", "family": "metal films on conducting carbides and nitrides", "design": {"metal": "Au(111)", "substrate": "NbN(001)"}, "interface": "Au(111) on NbN(001) (rock salt structure)", "metal_structure": "fcc", "model": "A clean film on a clean face, at 0 K. It is strained to a common cell with at least six of its atoms to a layer, and never to a smaller one or a multiple of that, even where the two lattices match, so it usually meets the face at many different sites. The work of adhesion is the work to part them, or twice the metal's surface energy if that is less. The contact angle follows from it by the Young–Dupré equation.", "method": "r²SCAN+rVV10 with PAW at 450 eV, in the DFT code. The learned potential PET-MAD searched for the face's reconstruction and the film's placing, and DFT relaxed the lowest that it found, with the ceramic's lower half held and the film's outer layers rigid. There is no dipole correction. Each material's crystal and surface energy, and an insulator's band edges, were calculated once beforehand, and aren't among this design's timed runs.", "check_against_measurements": {"summary": "The work of adhesion was compared with published wetting, mostly read at second hand (Samsonov 1980, Xiao 1996, Nicholas 1998, Frage 2002, and others). Nearly all is of liquid drops, whose works were divided by 0.78, the median ratio of the liquids' measured tensions to the calculated surface energies. Only six pairs on these crystals were scored, too few for a verdict. Changes between Ag, Cu, Co and Ni on TiN were 0.89 J/m² off, against 1.68 for predicting none. The one change of substrate was 2.7 J/m² off, against a single doubtful angle for Co on ZrN, so the least change is supported only for a change of metal. On TiN and TiC, Ag, Cu, Co and Sn came out 0.5 to 1.2 J/m² too high. Pairs that reacted in the laboratory or were disputed were left out, though some are allowed here, such as Co on TiC. The angle was not scored, and the height is unchecked. Those six are all on the rock salt structure. Two that were found later, Cu on Mo₂C and Ag on Ti₂SnC, were missed by 0.1 and 0.2 J/m². The second was calculated to wet fully, so its value is just twice silver's surface energy. The other structures are unchecked, as are films of Sb, Bi and compounds.", "properties": {"work of adhesion": {"bar": "missed, with an error in a change of 1.30 J/m² where at most 0.45 was allowed, on 4 independent changes where 8 were needed", "least_change_taken_as_resolved": "1.5 J/m²"}}}, "caution": "Some of these results are doubtful; see the notes after them.", "work_of_adhesion_J_per_m2": 1.96, "work_to_part_J_per_m2": 1.96, "work_to_part_before_sides_relax_J_per_m2": 2.42, "work_to_part_by_PET_MAD_J_per_m2": 0.94, "contact_angle_degrees": 53, "metal_surface_energy_J_per_m2": 1.22, "ceramic_surface_energy_mean_of_both_faces_J_per_m2": 1.52, "first_layer_above_highest_ceramic_atom_angstrom": 2.59, "first_layer_to_nearest_ceramic_atom": {"Au–N": {"least_angstrom": 2.77, "mean_angstrom": 3.07}, "Au–Nb": {"least_angstrom": 2.88, "mean_angstrom": 3.05}}, "area_angstrom2": 106.6, "film_principal_strains": [-0.0276, -0.0585], "angle_as_laid_between_film_shortest_in_plane_bond_and_face_shortest_repeat_degrees": 4.1, "k_mesh": [3, 3, 1], "structure_relaxed_by_PET_MAD": {"cell_angstrom": [[3.113, 9.34, 0.0], [-9.34, 6.227, 0.0], [0.0, 0.0, 28.223]], "elements": ["N", "N", "N", "N", "N", "N", "N", "N", "N", "N", "N", "Nb", "Nb", "Nb", "Nb", "Nb", "Nb", "Nb", "Nb", "Nb", "Nb", "Nb", "N", "N", "N", "N", "N", "N", "N", "N", "N", "N", "N", "Nb", "Nb", "Nb", "Nb", "Nb", "Nb", "Nb", "Nb", "Nb", "Nb", "Nb", "N", "N", "N", "N", "N", "N", "N", "N", "N", "N", "N", "Nb", "Nb", "Nb", "Nb", "Nb", "Nb", "Nb", "Nb", "Nb", "Nb", "Nb", "N", "N", "N", "N", "N", "N", "N", "N", "N", "N", "N", "Nb", "Nb", "Nb", "Nb", "Nb", "Nb", "Nb", "Nb", "Nb", "Nb", "Nb", "Au", "Au", "Au", "Au", "Au", "Au", "Au", "Au", "Au", "Au", "Au", "Au", "Au", "Au", "Au", "Au", "Au", "Au", "Au", "Au", "Au", "Au", "Au", "Au", "Au", "Au", "Au", "Au", "Au", "Au", "Au", "Au", "Au", "Au", "Au", "Au", "Au", "Au", "Au", "Au", "Au", "Au", "Au", "Au", "Au", "Au", "Au", "Au", "Au", "Au", "Au", "Au", "Au", "Au", "Au", "Au", "Au", "Au", "Au", "Au", "Au", "Au", "Au", "Au"], "positions_angstrom": [[-4.687, 7.791, 5.5], [-4.687, 10.904, 5.5], [-4.687, 14.018, 5.5], [-1.573, 4.677, 5.5], [-1.573, 7.791, 5.5], [-1.573, 10.904, 5.5], [-4.687, 4.677, 5.5], [-7.8, 7.791, 5.5], [1.54, 4.677, 5.5], [1.54, 7.791, 5.5], [-1.573, 1.564, 5.5], [-6.245, 6.233, 5.794], [-6.245, 9.346, 5.794], [-6.245, 12.46, 5.794], [-3.132, 3.12, 5.794], [-3.132, 6.233, 5.794], [-3.132, 9.346, 5.794], [-3.132, 12.46, 5.794], [3.095, 9.346, 5.794], [-0.018, 3.12, 5.794], [-0.018, 6.233, 5.794], [-0.018, 9.346, 5.794], [-6.227, 6.227, 7.846], [-6.227, 9.34, 7.846], [-6.227, 12.454, 7.846], [-3.113, 3.114, 7.846], [-3.113, 6.227, 7.846], [-3.113, 9.34, 7.846], [-3.113, 12.454, 7.846], [0.0, 0.0, 7.846], [0.0, 3.114, 7.846], [0.0, 6.227, 7.846], [0.0, 9.34, 7.846], [-4.67, 7.784, 7.847], [-4.67, 10.897, 7.847], [-4.67, 14.01, 7.847], [-1.557, 4.67, 7.847], [-1.557, 7.784, 7.847], [-1.557, 10.897, 7.847], [-4.67, 4.67, 7.847], [-7.784, 7.784, 7.847], [1.557, 4.67, 7.847], [1.557, 7.784, 7.847], [-1.557, 1.557, 7.847], [-4.763, 7.93, 10.081], [-4.7, 10.858, 10.082], [-4.596, 14.187, 10.06], [-1.696, 4.648, 10.079], [-1.482, 7.787, 10.073], [-1.673, 10.902, 10.06], [-4.613, 4.58, 10.083], [-7.822, 7.708, 10.085], [1.674, 4.852, 10.076], [1.442, 7.724, 10.087], [-1.407, 1.644, 10.092], [-6.081, 6.24, 10.164], [-6.394, 9.38, 10.122], [-6.106, 12.614, 10.118], [-3.115, 2.953, 10.104], [-3.221, 6.339, 10.145], [-3.104, 9.267, 10.219], [-3.221, 12.514, 10.216], [-0.097, -0.068, 10.141], [0.105, 3.266, 10.147], [-0.042, 6.096, 10.121], [0.056, 9.472, 10.142], [-6.254, 6.294, 12.29], [-6.183, 9.392, 12.231], [-6.25, 12.47, 12.233], [-3.117, 3.091, 12.19], [-3.093, 6.152, 12.283], [-3.156, 9.374, 12.377], [-3.059, 12.48, 12.375], [-9.28, 6.242, 12.249], [-0.041, 3.059, 12.297], [-0.027, 6.263, 12.222], [-0.07, 9.288, 12.275], [-4.609, 7.759, 12.277], [-4.61, 10.993, 12.252], [-4.651, 13.984, 12.248], [-1.455, 4.601, 12.238], [-1.694, 7.777, 12.252], [-1.578, 10.858, 12.238], [-4.73, 4.751, 12.257], [-7.78, 7.932, 12.253], [-7.853, 10.876, 12.253], [1.57, 7.857, 12.266], [-1.608, 1.425, 12.269], [-0.608, 13.536, 15.085], [-0.806, 10.796, 15.089], [2.125, 17.39, 15.106], [1.936, 14.663, 15.091], [-2.906, 15.062, 15.192], [-3.117, 12.349, 15.291], [-0.2, 18.973, 15.288], [-0.404, 16.266, 15.129], [-5.233, 16.67, 15.108], [-5.418, 13.931, 15.092], [-2.498, 20.521, 15.093], [-2.707, 17.781, 15.113], [1.725, 11.95, 15.094], [-7.78, 15.471, 15.051], [-4.837, 22.106, 15.057], [-5.027, 19.392, 15.084], [0.324, 14.829, 17.743], [0.131, 12.108, 17.742], [-0.063, 9.382, 17.733], [2.854, 15.997, 17.731], [-2.018, 16.387, 17.788], [-2.206, 13.666, 17.808], [-2.398, 10.936, 17.819], [0.52, 17.547, 17.794], [-4.354, 17.953, 17.747], [-4.553, 15.229, 17.761], [-4.753, 12.502, 17.793], [-1.833, 19.111, 17.792], [-6.683, 19.501, 17.734], [-6.88, 16.779, 17.729], [-7.076, 14.058, 17.724], [-4.158, 20.676, 17.727], [1.218, 16.14, 20.356], [1.024, 13.415, 20.356], [0.829, 10.691, 20.356], [0.634, 7.967, 20.356], [-1.117, 17.696, 20.356], [-1.311, 14.972, 20.356], [-1.506, 12.248, 20.356], [-1.701, 9.524, 20.356], [-3.452, 19.253, 20.356], [-3.646, 16.529, 20.356], [-3.841, 13.805, 20.356], [-4.036, 11.08, 20.356], [-5.787, 20.81, 20.356], [-5.982, 18.086, 20.356], [-6.176, 15.361, 20.356], [-6.371, 12.637, 20.356], [-0.598, 13.545, 22.723], [-0.792, 10.821, 22.723], [2.126, 17.437, 22.723], [1.932, 14.713, 22.723], [-2.933, 15.102, 22.723], [-3.128, 12.378, 22.723], [-0.209, 18.994, 22.723], [-0.403, 16.269, 22.723], [-5.268, 16.659, 22.723], [-5.463, 13.934, 22.723], [-2.544, 20.55, 22.723], [-2.738, 17.826, 22.723], [1.737, 11.988, 22.723], [-7.798, 15.491, 22.723], [-4.879, 22.107, 22.723], [-5.074, 19.383, 22.723]]}, "structure_relaxed_by_DFT": {"cell_angstrom": [[3.113, 9.34, 0.0], [-9.34, 6.227, 0.0], [0.0, 0.0, 28.223]], "elements": ["N", "N", "N", "N", "N", "N", "N", "N", "N", "N", "N", "Nb", "Nb", "Nb", "Nb", "Nb", "Nb", "Nb", "Nb", "Nb", "Nb", "Nb", "N", "N", "N", "N", "N", "N", "N", "N", "N", "N", "N", "Nb", "Nb", "Nb", "Nb", "Nb", "Nb", "Nb", "Nb", "Nb", "Nb", "Nb", "N", "N", "N", "N", "N", "N", "N", "N", "N", "N", "N", "Nb", "Nb", "Nb", "Nb", "Nb", "Nb", "Nb", "Nb", "Nb", "Nb", "Nb", "N", "N", "N", "N", "N", "N", "N", "N", "N", "N", "N", "Nb", "Nb", "Nb", "Nb", "Nb", "Nb", "Nb", "Nb", "Nb", "Nb", "Nb", "Au", "Au", "Au", "Au", "Au", "Au", "Au", "Au", "Au", "Au", "Au", "Au", "Au", "Au", "Au", "Au", "Au", "Au", "Au", "Au", "Au", "Au", "Au", "Au", "Au", "Au", "Au", "Au", "Au", "Au", "Au", "Au", "Au", "Au", "Au", "Au", "Au", "Au", "Au", "Au", "Au", "Au", "Au", "Au", "Au", "Au", "Au", "Au", "Au", "Au", "Au", "Au", "Au", "Au", "Au", "Au", "Au", "Au", "Au", "Au", "Au", "Au", "Au", "Au"], "positions_angstrom": [[-4.687, 7.791, 5.5], [-4.687, 10.904, 5.5], [-4.687, 14.018, 5.5], [-1.573, 4.677, 5.5], [-1.573, 7.791, 5.5], [-1.573, 10.904, 5.5], [-4.687, 4.677, 5.5], [-7.8, 7.791, 5.5], [1.54, 4.677, 5.5], [1.54, 7.791, 5.5], [-1.573, 1.564, 5.5], [-6.245, 6.233, 5.794], [-6.245, 9.346, 5.794], [-6.245, 12.46, 5.794], [-3.132, 3.12, 5.794], [-3.132, 6.233, 5.794], [-3.132, 9.346, 5.794], [-3.132, 12.46, 5.794], [3.095, 9.346, 5.794], [-0.018, 3.12, 5.794], [-0.018, 6.233, 5.794], [-0.018, 9.346, 5.794], [-6.227, 6.227, 7.846], [-6.227, 9.34, 7.846], [-6.227, 12.454, 7.846], [-3.113, 3.114, 7.846], [-3.113, 6.227, 7.846], [-3.113, 9.34, 7.846], [-3.113, 12.454, 7.846], [0.0, 0.0, 7.846], [0.0, 3.114, 7.846], [0.0, 6.227, 7.846], [0.0, 9.34, 7.846], [-4.67, 7.784, 7.847], [-4.67, 10.897, 7.847], [-4.67, 14.01, 7.847], [-1.557, 4.67, 7.847], [-1.557, 7.784, 7.847], [-1.557, 10.897, 7.847], [-4.67, 4.67, 7.847], [-7.784, 7.784, 7.847], [1.557, 4.67, 7.847], [1.557, 7.784, 7.847], [-1.557, 1.557, 7.847], [-4.735, 7.951, 10.064], [-4.706, 10.877, 10.075], [-4.578, 14.201, 10.03], [-1.683, 4.654, 10.062], [-1.522, 7.772, 10.071], [-1.685, 10.914, 10.068], [-4.638, 4.562, 10.064], [-7.783, 7.758, 10.071], [1.66, 4.843, 10.034], [1.463, 7.759, 10.056], [-1.407, 1.61, 10.058], [-6.051, 6.264, 10.147], [-6.372, 9.421, 10.138], [-6.111, 12.629, 10.114], [-3.119, 2.928, 10.122], [-3.246, 6.295, 10.144], [-3.095, 9.294, 10.262], [-3.242, 12.512, 10.236], [-0.042, -0.063, 10.142], [0.078, 3.257, 10.17], [-0.027, 6.093, 10.122], [0.021, 9.461, 10.166], [-6.276, 6.291, 12.236], [-6.195, 9.354, 12.229], [-6.269, 12.457, 12.185], [-3.12, 3.091, 12.202], [-3.081, 6.142, 12.274], [-3.165, 9.378, 12.462], [-3.061, 12.453, 12.419], [-9.274, 6.229, 12.234], [-0.082, 3.053, 12.333], [-0.044, 6.258, 12.188], [-0.118, 9.281, 12.301], [-4.622, 7.744, 12.281], [-4.622, 10.932, 12.266], [-4.633, 13.952, 12.239], [-1.468, 4.579, 12.251], [-1.707, 7.8, 12.268], [-1.576, 10.885, 12.278], [-4.706, 4.726, 12.261], [-7.852, 7.939, 12.258], [-7.828, 10.873, 12.241], [1.538, 7.873, 12.248], [-1.629, 1.397, 12.262], [-0.526, 13.495, 15.013], [-0.735, 10.754, 15.052], [2.185, 17.334, 15.069], [2.005, 14.597, 15.034], [-2.82, 15.025, 15.033], [-3.029, 12.318, 15.212], [-0.114, 18.94, 15.223], [-0.325, 16.229, 15.054], [-5.147, 16.639, 15.051], [-5.333, 13.895, 15.036], [-2.411, 20.492, 15.014], [-2.623, 17.752, 15.025], [1.801, 11.884, 15.041], [-7.712, 15.415, 14.982], [-4.775, 22.062, 14.936], [-4.951, 19.362, 15.035], [0.361, 14.817, 17.648], [0.167, 12.098, 17.654], [-0.024, 9.372, 17.643], [2.894, 15.987, 17.641], [-1.985, 16.381, 17.677], [-2.172, 13.662, 17.708], [-2.364, 10.928, 17.738], [0.554, 17.533, 17.717], [-4.316, 17.946, 17.649], [-4.513, 15.222, 17.649], [-4.721, 12.498, 17.694], [-1.802, 19.108, 17.688], [-6.646, 19.491, 17.647], [-6.841, 16.767, 17.637], [-7.04, 14.048, 17.599], [-4.122, 20.671, 17.615], [1.176, 16.144, 20.201], [0.982, 13.42, 20.201], [0.787, 10.696, 20.201], [0.592, 7.972, 20.201], [-1.159, 17.701, 20.201], [-1.353, 14.977, 20.201], [-1.548, 12.252, 20.201], [-1.743, 9.528, 20.201], [-3.494, 19.258, 20.201], [-3.688, 16.534, 20.201], [-3.883, 13.809, 20.201], [-4.078, 11.085, 20.201], [-5.829, 20.814, 20.201], [-6.024, 18.09, 20.201], [-6.218, 15.366, 20.201], [-6.413, 12.642, 20.201], [-0.64, 13.55, 22.568], [-0.834, 10.826, 22.568], [2.084, 17.442, 22.568], [1.89, 14.717, 22.568], [-2.975, 15.107, 22.568], [-3.17, 12.382, 22.568], [-0.251, 18.998, 22.568], [-0.445, 16.274, 22.568], [-5.31, 16.663, 22.568], [-5.505, 13.939, 22.568], [-2.586, 20.555, 22.568], [-2.78, 17.831, 22.568], [1.695, 11.993, 22.568], [-7.84, 15.496, 22.568], [-4.921, 22.112, 22.568], [-5.116, 19.388, 22.568]]}, "notes_on_the_results": {"known_limit": "The work to part is the strained film's, while the metal's surface energy is the unstrained one. The contact angle, the cap on the work of adhesion and any interface energy therefore mix the two, and may be biased where the strain changes the film's area by over 5%, as it does in this cell. The size of that bias wasn't calculated. "}, "run_times": ["search of a film's placings with PET-MAD (152 atoms): 130 s on 16 vCPUs (AMD EPYC).", "r²SCAN+rVV10 relaxation of a slab, 5 runs (64 to 152 atoms): 125 to 1,592 s each on 16 vCPUs (AMD EPYC, Intel Xeon)."]}